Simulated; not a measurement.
{"formula": "Rb4H4Te2O10·10H2O", "space_group": "P-1", "property": "effective masses", "method": {"name": "r²SCAN without spin–orbit coupling or phonons, as the bare bands' conductivity masses, averaged over each edge's carriers at 300 K", "program": "The DFT code and BoltzTraP2 26.3.1", "known_error": "We have no test on bands as narrow as its holes', whose masses depend strongly on the functional, and whose real carriers often hop as small polarons, while in our tests the electrons' masses of 12 semiconductors were 8% off HSE06's."}, "notes": ["A carrier's mass is the harmonic mean over directions.", "The distance to the next band is the least at one k-point, among the states within 0.1 eV of the edge.", "A density-of-states mass gives the effective density of states at 300 K, and can lie under the conductivity mass where a band isn't parabolic.", "Values are capped at 50 mₑ. A heavier mass is only rough, and the interpolation's noise can make it far too light.", "Coordinates of k are in the reciprocal axes of the conventional cell.", "The remaining notes are on the crystal's structure and ground state.", "The gap in r²SCAN is typically 20 to 30% too narrow, by our tests."], "structure": {"cell": {"a": 7.071, "b": 8.3, "c": 9.348, "alpha": 101.89, "beta": 98.27, "gamma": 94.76}, "sites": [["Rb", "2i", 0.0564, 0.0434, 0.2056], ["Rb", "2i", 0.4406, 0.6328, 0.7095], ["H", "2i", 0.0047, 0.5579, 0.1834], ["H", "2i", 0.086, 0.8568, 0.5012], ["H", "2i", 0.0974, 0.4525, 0.3734], ["H", "2i", 0.1079, 0.3553, 0.696], ["H", "2i", 0.1781, 0.3326, 0.4739], ["H", "2i", 0.2089, 0.3654, 0.032], ["H", "2i", 0.2111, 0.6594, 0.0202], ["H", "2i", 0.2811, 0.2073, 0.9425], ["H", "2i", 0.3086, 0.642, 0.1752], ["H", "2i", 0.3329, 0.9345, 0.9133], ["H", "2i", 0.3612, 0.736, 0.41], ["H", "2i", 0.4103, 0.8862, 0.0624], ["Te", "2i", 0.368, 0.0718, 0.6105], ["O", "2i", 0.0797, 0.4648, 0.7473], ["O", "2i", 0.1486, 0.1772, 0.5803], ["O", "2i", 0.2091, 0.5877, 0.0903], ["O", "2i", 0.2142, 0.4113, 0.4147], ["O", "2i", 0.2176, 0.8497, 0.5513], ["O", "2i", 0.2157, 0.2474, 0.0266], ["O", "2i", 0.2983, 0.8649, 0.9816], ["O", "2i", 0.3812, 0.0749, 0.8107], ["O", "2i", 0.4048, 0.0526, 0.3997], ["O", "2i", 0.4578, 0.7175, 0.3448]], "relaxed_in": "r²SCAN", "starting_structure": "a calculated one from the Materials Project"}, "values": {"electron_mass_mₑ": 0.87, "electron_masses_by_direction_mₑ": {"along a": 0.65, "at 13° from [011]": 1.0, "at 14° from [01−1]": 1.1}, "electron_density_of_states_mass_mₑ": 0.84, "effective_density_of_conduction_states_at_300_K_per_cm3": 1.9e+19, "conduction_bottom_at": "Γ", "distance_to_the_next_conduction_band_eV": 1.3, "hole_mass_mₑ": "over 50", "hole_masses_by_direction_mₑ": {"at 12° from the normal to the bc plane": 37, "at 12° from c": "over 50", "at 7° from the normal to the ac plane": "over 50"}, "hole_density_of_states_mass_mₑ": 18, "effective_density_of_valence_states_at_300_K_per_cm3": 1.9e+21, "valence_top_at": "near k = (−0.28, 0.18, 0.42)", "distance_to_the_next_valence_band_eV": 0.03}, "ground_state": {"method": "r²SCAN", "program": "dft", "energy_above_hull_meV_per_atom": 0, "magnetic_order": "none"}, "notes_on_the_results": {"notes": ["Holes, whose edge lies at a point near k = (−0.28, 0.18, 0.42): 36.8 mₑ at 12° from the normal to the bc plane, 67 at 12° from c and 170 at 7° from the normal to the ac plane, with a harmonic mean of 62. Their density-of-states mass, with all bands and valleys, is 17.6 mₑ. At the edge's own wavevector, the next band lies 0.10 eV lower. Among the states within 0.1 eV of the edge, that vertical distance falls to about 0.03 eV."]}, "run_times": {"this_property": ["r²SCAN single point with band energies, 6 runs (50 atoms, 24 k-points): from 15 s (bands at 1 k-point) to 51 s (bands at 320 k-points) on 16 vCPUs, summing to 3.5 min.", "BoltzTraP2, band interpolation and Boltzmann transport (50 atoms, 7 bands, 504 irreducible k-points): 5 s on 4 vCPUs (AMD EPYC).", "Together these used 56 vCPU-minutes."]}}